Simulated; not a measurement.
{"formula": "C11H13N3O8", "space_group": "P-1", "property": "Bader charges", "method": {"name": "r²SCAN+rVV10, with Bader's analysis of the density", "program": "our DFT code", "known_error": "In our tests on over 100 crystals, our DFT code's and VASP's mean charges of an element differed by 0.01 e in the median, and by about 0.3 e at most, in perchlorates, where our DFT code's match a calculation with all the electrons."}, "notes": ["Sites are numbered by element in the order of the structure's list, and are given only where an element's atoms differ by 0.05 e or more.", "A Bader charge is not an oxidation state: in a salt it's usually smaller, and in an alloy it also counts how the atoms share the space.", "Our own script averages the atoms' charges, and gives any maximum of the density on a bond between two like atoms of a non-metal or metalloid to those atoms.", "The remaining notes are on the crystal's structure and ground state.", "In a crystal of molecules, the gap in r²SCAN+rVV10 was typically 35 to 45% narrower than by G₀W₀ in our tests."], "structure": {"cell": {"a": 5.298, "b": 11.727, "c": 11.517, "alpha": 118.21, "beta": 90.69, "gamma": 95.11}, "sites": [["C", "2i", -0.0023, 0.3476, 0.2473], ["C", "2i", 0.0049, 0.2022, 0.1986], ["C", "2i", 0.0822, 0.6273, 0.8665], ["C", "2i", 0.2246, 0.8838, 0.8834], ["C", "2i", 0.2664, 0.4131, 0.3023], ["C", "2i", 0.2862, 0.5583, 0.3754], ["C", "2i", 0.3282, 0.2786, 0.7559], ["C", "2i", 0.319, 0.8682, 0.2374], ["C", "2i", 0.3994, 0.9331, 0.6049], ["C", "2i", 0.4533, 0.0773, 0.6872], ["C", "2i", 0.4426, 0.6658, 0.1691], ["H", "2i", 0.039, 0.6878, 0.0479], ["H", "2i", 0.0352, 0.1863, 0.2836], ["H", "2i", 0.0361, 0.952, 0.5657], ["H", "2i", 0.1226, 0.7916, 0.4865], ["H", "2i", 0.1679, 0.1691, 0.1385], ["H", "2i", 0.2093, 0.5226, 0.6339], ["H", "2i", 0.1881, 0.3395, 0.7537], ["H", "2i", 0.1784, 0.928, 0.2329], ["H", "2i", 0.3355, 0.3798, 0.3696], ["H", "2i", 0.3881, 0.0569, 0.9565], ["H", "2i", 0.3999, 0.3851, 0.224], ["H", "2i", 0.4013, 0.5612, 0.1105], ["H", "2i", 0.4811, 0.2909, 0.5076], ["O", "2i", 0.0614, 0.3191, 0.0315], ["O", "2i", 0.114, 0.6218, 0.3765], ["O", "2i", 0.1782, 0.6103, 0.6542], ["O", "2i", 0.2384, 1.0016, 0.8947], ["O", "2i", 0.2544, 0.5643, 0.8627], ["O", "2i", 0.3801, 0.8505, 0.9382], ["O", "2i", 0.4292, 0.138, 0.4091], ["O", "2i", 0.488, 0.3889, 0.5635], ["N", "2i", 0.1665, 0.8892, 0.5489], ["N", "2i", 0.276, 0.1504, 0.6848], ["N", "2i", 0.2684, 0.7395, 0.1659]], "relaxed_in": "r²SCAN+rVV10", "starting_structure": "a measured one from the Crystallography Open Database"}, "values": {"mean_charges_e": {"C": 0.86, "H": 0.33, "O": -1.23, "N": -1.3}, "charges_of_unlike_sites_e": {"C1": 0.6, "C2": 0.0, "C3": 1.69, "C4": 1.65, "C5": -0.03, "C6": 1.66, "C7": 0.58, "C8": 0.58, "C9": 1.56, "C10": 0.57, "C11": 0.57, "H1": 0.63, "H2": 0.09, "H3": 0.47, "H4": 0.53, "H5": 0.09, "H6": 0.61, "H7": 0.15, "H8": 0.11, "H9": 0.09, "H10": 0.65, "H11": 0.13, "H12": 0.13, "H13": 0.65, "O1": -1.23, "O2": -1.26, "O3": -1.16, "O4": -1.23, "O5": -1.24, "O6": -1.25, "O7": -1.24, "O8": -1.24, "N1": -1.33, "N2": -1.27, "N3": -1.3}, "mean_basin_volumes_Å3": {"C": 7.0, "H": 4.1, "O": 16.8, "N": 15.3}}, "ground_state": {"method": "r²SCAN+rVV10", "program": "our DFT code", "energy_above_hull_meV_per_atom": 190, "magnetic_order": "none"}, "notes_on_the_results": {"notes": ["The remaining notes are on the crystal's structure and ground state.", "Its volume ends 7% smaller than in the measured structure from which it began. The calculation leaves out thermal and zero-point expansion."]}, "run_times": {"this_property": ["Our DFT code, r²SCAN+rVV10 single point with Bader charges (70 atoms, 72 k-points): 36 s on 16 vCPUs (AMD EPYC)."]}}